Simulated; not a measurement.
{"formula": "Ba2ZnHfS5", "space_group": "Cmc2_1", "property": "lattice thermal conductivity", "of": {"temperature_K": 300}, "method": {"name": "the phonons' Boltzmann equation with three-phonon, four-phonon and isotope scattering, and wave-like tunnelling between branches, on forces from r²SCAN+rVV10", "program": "The DFT code, phono3py 4.13 and FourPhonon 1.3, with our own scripts for the force constants", "known_error": "In our test of r²SCAN near 300 K on 44 crystals that are bonded in three dimensions, it lay typically 13% above single crystals' measured values and 50% above polycrystals', and one in ten was off by a factor of 2."}, "notes": ["The crystal is taken as perfectly ordered, and any mixing of its elements on one kind of site, as in a solid solution, would usually lower the conductivity, and greatly if their masses differ widely.", "The conductivity is a mean over directions, for the perfect lattice as it is at 0 K, whether or not that survives to this temperature.", "The force constants were fitted to the forces in 78 randomly displaced supercells, with Born charges found by perturbation theory with r²SCAN.", "The strongest bonds set the cubic forces' share, which says little of a loosely held atom.", "The carriers' medians are weighted by the heat that each mode carries, and that of the free path needn't be the product of the other two. These medians follow whichever modes still carry the heat, so more scattering can raise them.", "The carriers' speed along a direction is only its part that way, and the figures that name no direction are of the mean.", "Branches are counted from the lowest at each wavevector.", "The phonons' mesh has 390 wavevectors, and a listed mode's share of the heat is that of all its equivalent wavevectors together. The modes nearest Γ also stand for the longer waves that the mesh misses, so their shares, and those of the lowest frequencies, depend on the mesh.", "Tunnelling between branches is in the conductivity, and is left out of the shares of the heat and of the medians.", "An element's sites are numbered in the order in which the structure lists them.", "Wavevectors q are in the reciprocal axes of the conventional cell. After ≡ comes the shortest equivalent one.", "The values leave out spin–orbit coupling.", "The remaining notes are on the crystal's structure and ground state.", "The gap in r²SCAN+rVV10 is typically 20 to 30% too narrow, by our tests."], "structure": {"cell": {"a": 3.94, "b": 17.849, "c": 12.592}, "sites": [["Ba", "4a", 0, 0.1128, 0], ["Ba", "4a", 0, 0.1273, 0.3781], ["Zn", "4a", 0, 0.443, 0.2429], ["Hf", "4a", 0, 0.2086, 0.6736], ["S", "4a", 0, 0.0627, 0.6437], ["S", "4a", 0, 0.2881, 0.0408], ["S", "4a", 0, 0.3063, 0.3105], ["S", "4a", 0, 0.3457, 0.6857], ["S", "4a", 0, 0.499, 0.4028]], "relaxed_in": "r²SCAN+rVV10", "starting_structure": "a calculated one from the Alexandria database"}, "values": {"conductivity_W_per_m_K": 1.8, "conductivity_by_axis_W_per_m_K": {"a": 3.2, "b": 0.94, "c": 1.3}, "isotopically_pure_conductivity_W_per_m_K": 1.8, "conductivity_in_100_nm_grains_W_per_m_K": 1.3, "conductivity_by_axis_within_one_100_nm_grain_W_per_m_K": {"a": 2.5, "b": 0.63, "c": 0.89}, "frequency_below_which_heat_is_carried_in_100_nm_grains_cm-1": {"50%": 46, "90%": 108}, "percent_of_heat_by_the_lowest_three_branches_in_100_nm_grains": 51, "lattice_thermal_diffusivity_mm2_per_s": 1.2, "isochoric_heat_capacity_MJ_per_m3_K": 1.57, "heat_carriers": {"median_free_path_nm": 26, "median_speed_km_per_s": 2.0, "median_lifetime_ps": 12, "percent_of_heat_capacity_that_carries_half_the_heat": 0.73}, "heat_carriers_along_the_best_direction": {"median_speed_km_per_s": 1.6, "median_lifetime_ps": 9.0, "percent_of_heat_capacity_that_carries_half_the_heat": 0.98}, "heat_carriers_along_the_worst_direction": {"median_speed_km_per_s": 1.7, "median_lifetime_ps": 27, "percent_of_heat_capacity_that_carries_half_the_heat": 0.09}, "frequency_below_which_heat_is_carried_cm-1": {"50%": 37, "90%": 98}, "percent_of_heat_by_frequency_cm-1": {"0 to 20": 17, "20 to 40": 41, "40 to 60": 15, "60 to 80": 8, "80 to 100": 11, "100 to 120": 4, "over 120": 5}, "percent_of_heat_by_branch": {"1": 23, "2": 21, "3": 20, "4": 5, "5": 4, "6": 1, "7 to 54": 27}, "modes_that_carry_the_most_heat": [{"branch": 3, "at": "q = (0, 0, 1/5)", "equivalent_wavevectors": 2, "frequency_cm-1": 20, "speed_km_per_s": 3.8, "lifetime_ps": 50, "percent_of_heat": 3.3}, {"branch": 1, "at": "q = (1/13, 0, 0)", "equivalent_wavevectors": 2, "frequency_cm-1": 18, "speed_km_per_s": 2.7, "lifetime_ps": 74, "percent_of_heat": 3.2}, {"branch": 2, "at": "q = (1/13, 0, 1/5)", "equivalent_wavevectors": 4, "frequency_cm-1": 20, "speed_km_per_s": 2.4, "lifetime_ps": 49, "percent_of_heat": 2.8}, {"branch": 1, "at": "q = (1/13, 0, 1/5)", "equivalent_wavevectors": 4, "frequency_cm-1": 20, "speed_km_per_s": 2.3, "lifetime_ps": 55, "percent_of_heat": 2.7}, {"branch": 3, "at": "q = (0, 1/3, 1/5)", "equivalent_wavevectors": 4, "frequency_cm-1": 30, "speed_km_per_s": 3.3, "lifetime_ps": 26, "percent_of_heat": 2.5}, {"branch": 3, "at": "q = (1/13, 0, 0)", "equivalent_wavevectors": 2, "frequency_cm-1": 30, "speed_km_per_s": 4.5, "lifetime_ps": 20, "percent_of_heat": 2.5}, {"branch": 2, "at": "q = (1/13, 1/3, 1/5)", "equivalent_wavevectors": 8, "frequency_cm-1": 25, "speed_km_per_s": 2.1, "lifetime_ps": 30, "percent_of_heat": 2.3}, {"branch": 3, "at": "q = (0, 1/3, 0)", "equivalent_wavevectors": 2, "frequency_cm-1": 22, "speed_km_per_s": 3.2, "lifetime_ps": 37, "percent_of_heat": 2.2}], "heat_capacity_weighted_anharmonic_linewidth_percent_of_frequency": 3.1, "cubic_forces_at_classical_thermal_displacements_percent_of_harmonic": 20, "four_phonon_percent_of_heat_carrying_phonons_scattering": 10, "tunnelling_percent_of_conductivity": 9}, "ground_state": {"method": "r²SCAN+rVV10", "program": "dft", "energy_above_hull_meV_per_atom": 33, "magnetic_order": "none"}, "notes_on_the_results": {"notes": ["The conductivity would be 13% higher without four-phonon scattering, and 3% lower in the relaxation-time approximation.", "Our own correction for the longest sound waves, which phono3py's mesh samples poorly, gives 14% of the conductivity.", "The grains' walls are taken to scatter every phonon. The conductivity in grains includes 0.17 W/(m K) of tunnelling, which was calculated again with the walls' scattering added to the modes' widths. The values by axis within one grain include tunnelling.", "Tunnelling isn't calculated again for the mean values without four-phonon scattering and with one isotope of each element, but is held at 0.17 W/(m K).", "By the fitted force constants, the lowest optical mode at Γ is 40 cm⁻¹, moving the atoms mostly along a, with 92% of its kinetic energy on Hf; and the lowest mode of the waves that double the cell, at the zone-boundary point q = (1, 0, 0) ≡ (0, 1, 0), is 23 cm⁻¹, moving the atoms mostly along c, with 55% of its kinetic energy on Ba (30% on Ba2 and 25% on Ba1), 27% on Hf and 16% on S. Under 40 cm⁻¹ the fit can be off by tens of cm⁻¹, and can hide a weak instability. A mode can be low because its atoms are heavy, so these shares needn't show which atom is held most loosely.", "A separate calculation of its harmonic spectrum, by frozen waves, found no imaginary mode at its own wavevectors."]}, "run_times": {"this_property": ["Drawing of randomly displaced supercells: 2 s on 4 vCPUs (Intel Xeon).", "r²SCAN+rVV10 single point, 82 runs: from 10 s (54 atoms, 2×2×2 k-mesh) to 47 s (90 atoms, 12 k-points) on 16 vCPUs, summing to 28 min.", "r²SCAN DFPT permittivity and Born charges with their ground state (18 atoms, 81 k-points, further k-points of its own for the field's response): 66 s on 16 vCPUs (AMD EPYC).", "phono3py and FourPhonon, phonon Boltzmann transport with three-phonon scattering and randomly sampled four-phonon processes, after a fit of force constants to given forces (18 atoms, 390 three-phonon q-points): 3.9 min on 16 vCPUs (Intel Xeon).", "Together these used 8.9 vCPU-hours."]}}